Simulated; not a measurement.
{"formula": "RbKCdO2", "space_group": "I4mm", "property": "refractive index and optical absorption", "method": {"name": "r²SCAN by independent particles, moved to HSE06's gap, without excitons, local fields, phonons or spin–orbit coupling", "program": "dft", "known_error": "In our tests on 54 crystals with direct gaps over 1.2 eV, it missed the refractive index measured below the gap by 3% on average, while Abbe numbers were about a quarter too high, and absorption near the edge was often only half the measured."}, "notes": ["The onsets share the error of HSE06's gap. In our tests on 31 oxides and halides of Zn, Cd, Ga, In, Ge, Sn or Sb, HSE06's gap was nearly always narrower than the measured one, by 0.55 eV on average.", "The remaining notes are on the crystal's structure and ground state.", "The gap of an oxide of Zn, Cd, In or tetravalent Sn in r²SCAN is often half the real one."], "values": {"refractive_index_at_long_wavelengths": 1.79, "electronic_permittivity": 3.2, "refractive_index_at_589_nm": 1.85, "refractive_index_at_589_nm_by_polarisation": {"across c": 1.74, "along c": 2.06}, "birefringence_at_long_wavelengths": 0.28, "birefringence_at_589_nm": 0.329, "abbe_number": 16, "onset_of_direct_absorption_at_1_per_μm_eV": 3.73, "onset_above_band_gap_eV": 0.68, "onset_of_direct_absorption_at_10_per_μm_eV": 4.18, "direct_absorption_at_589_nm_per_μm": 0, "efficiency_of_an_ideal_solar_cell_0.5_μm_thick_by_direct_absorption_percent": 0.9}, "structure": {"cell": {"a": 3.998, "c": 14.307}, "sites": [["Rb", "2a", 0, 0, 0], ["K", "2a", 0, 0, 0.3432], ["Cd", "2a", 0, 0, 0.6718], ["O", "2a", 0, 0, 0.5352], ["O", "2a", 0, 0, 0.8086]], "relaxed_in": "r²SCAN", "starting_structure": "a calculated one from the Open Quantum Materials Database"}, "ground_state": {"method": "r²SCAN", "program": "dft", "energy_above_hull_meV_per_atom": 61, "magnetic_order": "none"}, "notes_on_the_results": {"notes": ["Every transition is moved up by 0.97 eV, which makes the least direct gap 3.04 eV, as in HSE06. That is also its band gap.", "The transition across r²SCAN's least direct gap, at Γ, is weak: its Kane energy 2|p|²/m is 0.02 eV, as a mean over polarisations (0.03 across c and 0.00 along c). That is summed over the 2 transitions within about 0.03 eV of the lowest. The first transition at that point whose mean Kane energy is 1 eV or more lies 0.69 eV higher.", "Direct absorption that is under 1 per μm, but can still matter in a thick piece, begins at the least direct gap of 3.04 eV.", "The polarisations' onsets lie close together: their spread, from where one reaches 1 per μm to where all do, is 0.01 eV.", "Up to 10 eV, the mean ε₂, smoothed by 0.1 eV, has 5 peaks, of which the lowest in energy and the most prominent are 2.6 at 4.5 eV, 4.3 at 5.1 eV, 4.2 at 6.1 eV and 4.1 at 6.6 eV.", "Sunlight (AM1.5G) offers 1.6 mA/cm² above the band gap of 3.04 eV, of which a film 500 nm thick on a mirror, with no reflection at its front, absorbs 0.4. With only the radiative loss of a perfect absorber with that gap, a film's efficiency would be 0.9%."]}, "run_times": {"this_property": ["HSE06 single point with band energies (5 atoms, 72 k-points, bands at 1 k-point): 13 s on 16 vCPUs (Intel Xeon).", "r²SCAN single point with independent-particle optics (5 atoms, 147 k-points, 47 bands, k·p interpolation between the k-points): 28 s on 4 vCPUs (Intel Xeon).", "r²SCAN single point with independent-particle optics (5 atoms, 147 k-points, 1 k-point for the optics, 10 empty bands): 11 s on 4 vCPUs (Intel Xeon).", "Together these used 6.1 vCPU-minutes."]}}